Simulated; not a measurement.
{"formula": "C6H12Cl2GeSe2", "space_group": "Cmc2_1", "property": "Raman spectrum", "method": {"name": "harmonic modes at Γ, from force constants by displacements in r²SCAN+rVV10, and Born charges and Raman tensors by perturbation theory in r²SCAN, with Placzek's formula for a powder's areas at 532 nm and 300 K, off resonance", "program": "The DFT code, with our own scripts for the modes, their symmetries and their areas", "known_error": "In our tests on 40 insulators, half of 110 measured Raman lines were met within 1.4%, and nine in ten within 7%; the line of largest area was the one that is measured strongest in 8 of 10 crystals (whose spectra we took from memory), and no efficiency was set against a measured one."}, "notes": ["Strongest means of largest area. Widths aren't calculated, and a narrow line may stand taller.", "Only a few kinds of bond are examined in naming a mode's motion, so it may also stretch others.", "Polar modes are given at their transverse frequencies, with only the Raman area that is scattered within about 15 cm⁻¹ of those. Their longitudinal and oblique waves scatter at other frequencies, and are left out of the lines, the total and the shares.", "Stability away from Γ wasn't calculated.", "The remaining notes are on the crystal's structure and ground state.", "The gap in r²SCAN+rVV10 is typically 20 to 30% too narrow, by our tests."], "caution": "Some of these results are doubtful; see the notes after them.", "structure": {"cell": {"a": 8.985, "b": 11.466, "c": 10.561}, "sites": [["Ge", "4a", 0, 0.0764, -0.003], ["C", "4a", 0, 0.2236, 0.5844], ["C", "4a", 0, 0.4255, 0.2939], ["C", "8b", 0.1446, 0.3796, 0.3491], ["C", "8b", 0.1447, 0.2846, 0.6169], ["H", "4a", 0, 0.1423, 0.6398], ["H", "4a", 0, 0.1959, 0.4852], ["H", "4a", 0, 0.4017, 0.1932], ["H", "4a", 0, 0.4791, 0.7974], ["H", "8b", 0.1504, 0.2845, 0.3481], ["H", "8b", 0.1475, 0.3112, 0.716], ["H", "8b", 0.2394, 0.2274, 0.5983], ["H", "8b", 0.2389, 0.413, 0.2948], ["Se", "8b", 0.1866, 0.4297, 0.5239], ["Cl", "4a", 0, 0.0931, 0.2169], ["Cl", "4a", 0, 0.2727, 0.9522]], "relaxed_in": "r²SCAN+rVV10", "starting_structure": "a measured one from the Crystallography Open Database"}, "values": {"lines_allowed_by_symmetry": 135, "strongest_line_cm-1": 144, "strongest_line_percent_of_area": 32, "strongest_line_efficiency_1e-9_per_cm_per_sr": 2000, "total_efficiency_1e-9_per_cm_per_sr": 6300, "lines": [{"frequency_cm-1": 30, "symmetry": "A2", "area_percent_of_strongest": null, "kinetic_energy_and_motion": "Se 43%, C 21%, Ge 21%; shifts C₆H₁₂Se₂ groups"}, {"frequency_cm-1": 34, "symmetry": "A1", "area_percent_of_strongest": null, "kinetic_energy_and_motion": "Se 35%, Ge 28%, Cl 20%"}, {"frequency_cm-1": 49, "symmetry": "B1", "area_percent_of_strongest": null, "kinetic_energy_and_motion": "Se 57%, C 24%; turns C₆H₁₂Se₂ groups"}, {"frequency_cm-1": 56, "symmetry": "A2", "area_percent_of_strongest": 2, "kinetic_energy_and_motion": "Se 50%, Cl 22%, C 18%; turns C₆H₁₂Se₂ groups"}, {"frequency_cm-1": 61, "symmetry": "B1", "area_percent_of_strongest": 5, "kinetic_energy_and_motion": "Se 45%, Cl 36%; turns C₆H₁₂Se₂ groups"}, {"frequency_cm-1": 61, "symmetry": "A2", "area_percent_of_strongest": "<1", "kinetic_energy_and_motion": "Se 54%, Cl 22%, C 17%; turns C₆H₁₂Se₂ groups"}, {"frequency_cm-1": 61, "symmetry": "B2", "area_percent_of_strongest": "<1", "kinetic_energy_and_motion": "Cl 40%, Se 26%, Ge 22%"}, {"frequency_cm-1": 66, "symmetry": "A1", "area_percent_of_strongest": 1, "kinetic_energy_and_motion": "Cl 61%, C 23%"}, {"frequency_cm-1": 68, "symmetry": "B2", "area_percent_of_strongest": "<1", "kinetic_energy_and_motion": "Cl 45%, Se 27%, C 16%"}, {"frequency_cm-1": 77, "symmetry": "B2", "area_percent_of_strongest": 3, "kinetic_energy_and_motion": "C 58%, Cl 24%, H 15%; turns C₆H₁₂Se₂ groups"}, {"frequency_cm-1": 80, "symmetry": "A1", "area_percent_of_strongest": 3, "kinetic_energy_and_motion": "C 34%, Se 27%, Cl 20%"}, {"frequency_cm-1": 84, "symmetry": "A1", "area_percent_of_strongest": 4, "kinetic_energy_and_motion": "Cl 39%, C 30%"}, {"frequency_cm-1": 86, "symmetry": "B2", "area_percent_of_strongest": 1, "kinetic_energy_and_motion": "Cl 32%, Se 27%, Ge 22%"}, {"frequency_cm-1": 87, "symmetry": "B1", "area_percent_of_strongest": 3, "kinetic_energy_and_motion": "Se 31%, Cl 29%, Ge 27%"}, {"frequency_cm-1": 94, "symmetry": "A2", "area_percent_of_strongest": "<1", "kinetic_energy_and_motion": "Se 44%, Ge 27%, Cl 20%"}, {"frequency_cm-1": 94, "symmetry": "A1", "area_percent_of_strongest": 17, "kinetic_energy_and_motion": "Ge 32%, Cl 30%, Se 29%"}, {"frequency_cm-1": 96, "symmetry": "B2", "area_percent_of_strongest": 1, "kinetic_energy_and_motion": "Ge 33%, Cl 32%, Se 23%"}, {"frequency_cm-1": 110, "symmetry": "A2", "area_percent_of_strongest": "<1", "kinetic_energy_and_motion": "Cl 76%, Se 16%"}, {"frequency_cm-1": 117, "symmetry": "B1", "area_percent_of_strongest": "<1", "kinetic_energy_and_motion": "Cl 53%, Se 25%"}, {"frequency_cm-1": 140, "symmetry": "B1", "area_percent_of_strongest": 10, "kinetic_energy_and_motion": "Ge 37%, Cl 36%"}, {"frequency_cm-1": 140, "symmetry": "A2", "area_percent_of_strongest": "<1", "kinetic_energy_and_motion": "Cl 43%, Ge 37%"}, {"frequency_cm-1": 144, "symmetry": "A1", "area_percent_of_strongest": 100, "kinetic_energy_and_motion": "Cl 43%, Se 41%"}, {"frequency_cm-1": 146, "symmetry": "A2", "area_percent_of_strongest": "<1", "kinetic_energy_and_motion": "C 54%, H 31%; bends C₆H₁₂Se₂ groups"}, {"frequency_cm-1": 148, "symmetry": "B2", "area_percent_of_strongest": 2, "kinetic_energy_and_motion": "Se 73%, Cl 16%; bends C₆H₁₂Se₂ groups"}, {"frequency_cm-1": 150, "symmetry": "A1", "area_percent_of_strongest": 72, "kinetic_energy_and_motion": "Se 43%, Cl 37%"}, {"frequency_cm-1": 151, "symmetry": "B1", "area_percent_of_strongest": 3, "kinetic_energy_and_motion": "C 47%, H 30%, Cl 17%; bends C₆H₁₂Se₂ groups"}, {"frequency_cm-1": 155, "symmetry": "B2", "area_percent_of_strongest": 3, "kinetic_energy_and_motion": "Cl 58%, Ge 27%"}, {"frequency_cm-1": 180, "symmetry": "B2", "area_percent_of_strongest": 1, "kinetic_energy_and_motion": "C 56%, H 23%, Se 21%; bends C₆H₁₂Se₂ groups"}, {"frequency_cm-1": 180, "symmetry": "A1", "area_percent_of_strongest": 16, "kinetic_energy_and_motion": "C 56%, H 22%, Se 21%; bends C₆H₁₂Se₂ groups"}, {"frequency_cm-1": 192, "symmetry": "A2", "area_percent_of_strongest": "<1", "kinetic_energy_and_motion": "C 68%, H 25%; bends C₆H₁₂Se₂ groups"}, {"frequency_cm-1": 194, "symmetry": "B1", "area_percent_of_strongest": "<1", "kinetic_energy_and_motion": "C 60%, H 24%, Se 15%; bends C₆H₁₂Se₂ groups"}, {"frequency_cm-1": 207, "symmetry": "B1", "area_percent_of_strongest": "<1", "kinetic_energy_and_motion": "C 70%, Se 18%; bends C₆H₁₂Se₂ groups"}, {"frequency_cm-1": 207, "symmetry": "A2", "area_percent_of_strongest": "<1", "kinetic_energy_and_motion": "C 66%, Se 20%; bends C₆H₁₂Se₂ groups"}, {"frequency_cm-1": 257, "symmetry": "B1", "area_percent_of_strongest": "<1", "kinetic_energy_and_motion": "C 41%, Se 32%, H 26%; bends C₆H₁₂Se₂ groups"}, {"frequency_cm-1": 259, "symmetry": "A2", "area_percent_of_strongest": "<1", "kinetic_energy_and_motion": "C 42%, Se 32%, H 26%; bends C₆H₁₂Se₂ groups"}, {"frequency_cm-1": 266, "symmetry": "A1", "area_percent_of_strongest": 6, "kinetic_energy_and_motion": "Cl 65%, Ge 35%; stretches Ge–Cl"}, {"frequency_cm-1": 282, "symmetry": "B2", "area_percent_of_strongest": "<1", "kinetic_energy_and_motion": "Cl 66%, Ge 33%; stretches Ge–Cl"}, {"frequency_cm-1": 303, "symmetry": "A1", "area_percent_of_strongest": 7, "kinetic_energy_and_motion": "Cl 49%, Ge 25%; stretches Ge–Cl"}, {"frequency_cm-1": 307, "symmetry": "B2", "area_percent_of_strongest": "<1", "kinetic_energy_and_motion": "C 48%, H 43%; bends C₆H₁₂Se₂ groups"}, {"frequency_cm-1": 309, "symmetry": "A1", "area_percent_of_strongest": 6, "kinetic_energy_and_motion": "C 36%, H 35%, Cl 17%; bends C₆H₁₂Se₂ groups"}, {"frequency_cm-1": 311, "symmetry": "A1", "area_percent_of_strongest": "<1", "kinetic_energy_and_motion": "H 50%, C 43%; bends C₆H₁₂Se₂ groups"}, {"frequency_cm-1": 312, "symmetry": "B2", "area_percent_of_strongest": "<1", "kinetic_energy_and_motion": "Cl 40%, H 21%, C 19%; stretches Ge–Cl"}, {"frequency_cm-1": 317, "symmetry": "B2", "area_percent_of_strongest": "<1", "kinetic_energy_and_motion": "H 31%, C 26%, Cl 25%; bends C₆H₁₂Se₂ groups"}, {"frequency_cm-1": 422, "symmetry": "B2", "area_percent_of_strongest": "<1", "kinetic_energy_and_motion": "C 48%, H 46%; bends C₆H₁₂Se₂ groups"}, {"frequency_cm-1": 431, "symmetry": "A1", "area_percent_of_strongest": 2, "kinetic_energy_and_motion": "C 50%, H 45%; bends C₆H₁₂Se₂ groups"}, {"frequency_cm-1": 443, "symmetry": "A1", "area_percent_of_strongest": "<1", "kinetic_energy_and_motion": "C 56%, H 35%; bends C₆H₁₂Se₂ groups"}, {"frequency_cm-1": 448, "symmetry": "B2", "area_percent_of_strongest": "<1", "kinetic_energy_and_motion": "C 57%, H 36%; bends C₆H₁₂Se₂ groups"}, {"frequency_cm-1": 537, "symmetry": "B2", "area_percent_of_strongest": "<1", "kinetic_energy_and_motion": "C 63%, H 28%; stretches C–Se symmetrically"}, {"frequency_cm-1": 545, "symmetry": "A1", "area_percent_of_strongest": 6, "kinetic_energy_and_motion": "C 62%, H 29%; stretches C–Se symmetrically"}, {"frequency_cm-1": 551, "symmetry": "A1", "area_percent_of_strongest": "<1", "kinetic_energy_and_motion": "C 58%, H 28%; stretches C–Se antisymmetrically"}, {"frequency_cm-1": 557, "symmetry": "B2", "area_percent_of_strongest": "<1", "kinetic_energy_and_motion": "C 59%, H 29%; stretches C–Se antisymmetrically"}, {"frequency_cm-1": 564, "symmetry": "B1", "area_percent_of_strongest": "<1", "kinetic_energy_and_motion": "C 75%, H 16%; stretches C–Se symmetrically"}, {"frequency_cm-1": 570, "symmetry": "A2", "area_percent_of_strongest": "<1", "kinetic_energy_and_motion": "C 76%, H 15%; stretches C–Se symmetrically"}, {"frequency_cm-1": 578, "symmetry": "A2", "area_percent_of_strongest": "<1", "kinetic_energy_and_motion": "C 70%, Se 15%; stretches C–Se antisymmetrically"}, {"frequency_cm-1": 582, "symmetry": "B1", "area_percent_of_strongest": "<1", "kinetic_energy_and_motion": "C 71%; stretches C–Se antisymmetrically"}, {"frequency_cm-1": 764, "symmetry": "B1", "area_percent_of_strongest": "<1", "kinetic_energy_and_motion": "H 76%, C 24%; bends C₆H₁₂Se₂ groups"}, {"frequency_cm-1": 777, "symmetry": "A2", "area_percent_of_strongest": "<1", "kinetic_energy_and_motion": "H 76%, C 24%; bends C₆H₁₂Se₂ groups"}, {"frequency_cm-1": 822, "symmetry": "B2", "area_percent_of_strongest": "<1", "kinetic_energy_and_motion": "C 56%, H 44%; bends C₆H₁₂Se₂ groups"}, {"frequency_cm-1": 822, "symmetry": "A2", "area_percent_of_strongest": "<1", "kinetic_energy_and_motion": "H 72%, C 27%; bends C₆H₁₂Se₂ groups"}, {"frequency_cm-1": 824, "symmetry": "A1", "area_percent_of_strongest": "<1", "kinetic_energy_and_motion": "C 56%, H 44%; bends C₆H₁₂Se₂ groups"}, {"frequency_cm-1": 833, "symmetry": "B1", "area_percent_of_strongest": "<1", "kinetic_energy_and_motion": "H 73%, C 26%; bends C₆H₁₂Se₂ groups"}, {"frequency_cm-1": 843, "symmetry": "A1", "area_percent_of_strongest": "<1", "kinetic_energy_and_motion": "C 61%, H 38%; bends C₆H₁₂Se₂ groups"}, {"frequency_cm-1": 845, "symmetry": "B2", "area_percent_of_strongest": "<1", "kinetic_energy_and_motion": "C 62%, H 38%; bends C₆H₁₂Se₂ groups"}, {"frequency_cm-1": 885, "symmetry": "A1", "area_percent_of_strongest": "<1", "kinetic_energy_and_motion": "H 50%, C 49%; bends C₆H₁₂Se₂ groups"}, {"frequency_cm-1": 888, "symmetry": "B2", "area_percent_of_strongest": "<1", "kinetic_energy_and_motion": "C 50%, H 50%; bends C₆H₁₂Se₂ groups"}, {"frequency_cm-1": 893, "symmetry": "A1", "area_percent_of_strongest": "<1", "kinetic_energy_and_motion": "H 51%, C 49%; bends C₆H₁₂Se₂ groups"}, {"frequency_cm-1": 894, "symmetry": "B2", "area_percent_of_strongest": "<1", "kinetic_energy_and_motion": "H 52%, C 48%; bends C₆H₁₂Se₂ groups"}, {"frequency_cm-1": 971, "symmetry": "B2", "area_percent_of_strongest": "<1", "kinetic_energy_and_motion": "H 55%, C 45%; bends C₆H₁₂Se₂ groups"}, {"frequency_cm-1": 971, "symmetry": "A1", "area_percent_of_strongest": 2, "kinetic_energy_and_motion": "H 54%, C 46%; bends C₆H₁₂Se₂ groups"}, {"frequency_cm-1": 1021, "symmetry": "A1", "area_percent_of_strongest": "<1", "kinetic_energy_and_motion": "H 54%, C 45%; bends C₆H₁₂Se₂ groups"}, {"frequency_cm-1": 1028, "symmetry": "B2", "area_percent_of_strongest": "<1", "kinetic_energy_and_motion": "H 53%, C 46%; bends C₆H₁₂Se₂ groups"}, {"frequency_cm-1": 1056, "symmetry": "A2", "area_percent_of_strongest": "<1", "kinetic_energy_and_motion": "H 65%, C 35%; bends C₆H₁₂Se₂ groups"}, {"frequency_cm-1": 1057, "symmetry": "B1", "area_percent_of_strongest": "<1", "kinetic_energy_and_motion": "H 63%, C 37%; bends C₆H₁₂Se₂ groups"}, {"frequency_cm-1": 1069, "symmetry": "A2", "area_percent_of_strongest": "<1", "kinetic_energy_and_motion": "H 52%, C 48%"}, {"frequency_cm-1": 1070, "symmetry": "B1", "area_percent_of_strongest": "<1", "kinetic_energy_and_motion": "H 52%, C 48%"}, {"frequency_cm-1": 1107, "symmetry": "B1", "area_percent_of_strongest": "<1", "kinetic_energy_and_motion": "H 74%, C 26%; bends C₆H₁₂Se₂ groups"}, {"frequency_cm-1": 1109, "symmetry": "A2", "area_percent_of_strongest": "<1", "kinetic_energy_and_motion": "H 71%, C 29%; bends C₆H₁₂Se₂ groups"}, {"frequency_cm-1": 1125, "symmetry": "B1", "area_percent_of_strongest": "<1", "kinetic_energy_and_motion": "H 81%, C 19%; bends C₆H₁₂Se₂ groups"}, {"frequency_cm-1": 1128, "symmetry": "A2", "area_percent_of_strongest": "<1", "kinetic_energy_and_motion": "H 83%, C 17%; bends C₆H₁₂Se₂ groups"}, {"frequency_cm-1": 1173, "symmetry": "A2", "area_percent_of_strongest": "<1", "kinetic_energy_and_motion": "H 83%, C 16%; bends C₆H₁₂Se₂ groups"}, {"frequency_cm-1": 1177, "symmetry": "B1", "area_percent_of_strongest": "<1", "kinetic_energy_and_motion": "H 83%, C 17%; bends C₆H₁₂Se₂ groups"}, {"frequency_cm-1": 1187, "symmetry": "A2", "area_percent_of_strongest": "<1", "kinetic_energy_and_motion": "H 84%, C 16%; bends C₆H₁₂Se₂ groups"}, {"frequency_cm-1": 1188, "symmetry": "B1", "area_percent_of_strongest": "<1", "kinetic_energy_and_motion": "H 85%, C 15%; bends C₆H₁₂Se₂ groups"}, {"frequency_cm-1": 1236, "symmetry": "A1", "area_percent_of_strongest": "<1", "kinetic_energy_and_motion": "H 77%, C 23%; bends C₆H₁₂Se₂ groups"}, {"frequency_cm-1": 1240, "symmetry": "B2", "area_percent_of_strongest": "<1", "kinetic_energy_and_motion": "H 76%, C 24%; bends C₆H₁₂Se₂ groups"}, {"frequency_cm-1": 1248, "symmetry": "B2", "area_percent_of_strongest": "<1", "kinetic_energy_and_motion": "H 78%, C 22%; bends C₆H₁₂Se₂ groups"}, {"frequency_cm-1": 1249, "symmetry": "A1", "area_percent_of_strongest": "<1", "kinetic_energy_and_motion": "H 77%, C 23%; bends C₆H₁₂Se₂ groups"}, {"frequency_cm-1": 1265, "symmetry": "A1", "area_percent_of_strongest": "<1", "kinetic_energy_and_motion": "H 78%, C 22%; bends C₆H₁₂Se₂ groups"}, {"frequency_cm-1": 1267, "symmetry": "B2", "area_percent_of_strongest": "<1", "kinetic_energy_and_motion": "H 78%, C 22%; bends C₆H₁₂Se₂ groups"}, {"frequency_cm-1": 1273, "symmetry": "B2", "area_percent_of_strongest": "<1", "kinetic_energy_and_motion": "H 77%, C 23%; bends C₆H₁₂Se₂ groups"}, {"frequency_cm-1": 1278, "symmetry": "A1", "area_percent_of_strongest": 3, "kinetic_energy_and_motion": "H 77%, C 23%; bends C₆H₁₂Se₂ groups"}, {"frequency_cm-1": 1297, "symmetry": "A2", "area_percent_of_strongest": "<1", "kinetic_energy_and_motion": "H 85%, C 15%; bends C₆H₁₂Se₂ groups"}, {"frequency_cm-1": 1300, "symmetry": "B1", "area_percent_of_strongest": "<1", "kinetic_energy_and_motion": "H 84%, C 16%; bends C₆H₁₂Se₂ groups"}, {"frequency_cm-1": 1312, "symmetry": "B1", "area_percent_of_strongest": "<1", "kinetic_energy_and_motion": "H 86%; bends C₆H₁₂Se₂ groups"}, {"frequency_cm-1": 1316, "symmetry": "A2", "area_percent_of_strongest": "<1", "kinetic_energy_and_motion": "H 86%; bends C₆H₁₂Se₂ groups"}, {"frequency_cm-1": 1378, "symmetry": "A2", "area_percent_of_strongest": "<1", "kinetic_energy_and_motion": "H 70%, C 30%; bends C₆H₁₂Se₂ groups"}, {"frequency_cm-1": 1378, "symmetry": "B1", "area_percent_of_strongest": "<1", "kinetic_energy_and_motion": "H 69%, C 31%; bends C₆H₁₂Se₂ groups"}, {"frequency_cm-1": 1385, "symmetry": "A2", "area_percent_of_strongest": "<1", "kinetic_energy_and_motion": "H 70%, C 30%; bends C₆H₁₂Se₂ groups"}, {"frequency_cm-1": 1387, "symmetry": "B1", "area_percent_of_strongest": "<1", "kinetic_energy_and_motion": "H 71%, C 29%; bends C₆H₁₂Se₂ groups"}, {"frequency_cm-1": 1431, "symmetry": "B1", "area_percent_of_strongest": "<1", "kinetic_energy_and_motion": "H 92%; bends C₆H₁₂Se₂ groups"}, {"frequency_cm-1": 1434, "symmetry": "A2", "area_percent_of_strongest": "<1", "kinetic_energy_and_motion": "H 92%; bends C₆H₁₂Se₂ groups"}, {"frequency_cm-1": 1436, "symmetry": "B2", "area_percent_of_strongest": "<1", "kinetic_energy_and_motion": "H 93%; bends C₆H₁₂Se₂ groups"}, {"frequency_cm-1": 1438, "symmetry": "A1", "area_percent_of_strongest": "<1", "kinetic_energy_and_motion": "H 92%; bends C₆H₁₂Se₂ groups"}, {"frequency_cm-1": 1444, "symmetry": "B2", "area_percent_of_strongest": "<1", "kinetic_energy_and_motion": "H 92%; bends C₆H₁₂Se₂ groups"}, {"frequency_cm-1": 1445, "symmetry": "A1", "area_percent_of_strongest": "<1", "kinetic_energy_and_motion": "H 92%; bends C₆H₁₂Se₂ groups"}, {"frequency_cm-1": 1445, "symmetry": "B1", "area_percent_of_strongest": "<1", "kinetic_energy_and_motion": "H 92%; bends C₆H₁₂Se₂ groups"}, {"frequency_cm-1": 1446, "symmetry": "A2", "area_percent_of_strongest": "<1", "kinetic_energy_and_motion": "H 93%; bends C₆H₁₂Se₂ groups"}, {"frequency_cm-1": 1456, "symmetry": "A1", "area_percent_of_strongest": "<1", "kinetic_energy_and_motion": "H 92%; bends C₆H₁₂Se₂ groups"}, {"frequency_cm-1": 1458, "symmetry": "B2", "area_percent_of_strongest": "<1", "kinetic_energy_and_motion": "H 91%; bends C₆H₁₂Se₂ groups"}, {"frequency_cm-1": 1469, "symmetry": "A1", "area_percent_of_strongest": "<1", "kinetic_energy_and_motion": "H 92%; bends C₆H₁₂Se₂ groups"}, {"frequency_cm-1": 1472, "symmetry": "B2", "area_percent_of_strongest": "<1", "kinetic_energy_and_motion": "H 93%; bends C₆H₁₂Se₂ groups"}, {"frequency_cm-1": 2966, "symmetry": "B2", "area_percent_of_strongest": "<1", "kinetic_energy_and_motion": "H 94%; stretches C–H"}, {"frequency_cm-1": 2966, "symmetry": "A1", "area_percent_of_strongest": 4, "kinetic_energy_and_motion": "H 94%; stretches C–H"}, {"frequency_cm-1": 2993, "symmetry": "B2", "area_percent_of_strongest": "<1", "kinetic_energy_and_motion": "H 94%; stretches C–H symmetrically"}, {"frequency_cm-1": 2993, "symmetry": "A1", "area_percent_of_strongest": 3, "kinetic_energy_and_motion": "H 94%; stretches C–H symmetrically"}, {"frequency_cm-1": 3031, "symmetry": "A1", "area_percent_of_strongest": "<1", "kinetic_energy_and_motion": "H 94%; stretches C–H"}, {"frequency_cm-1": 3032, "symmetry": "B1", "area_percent_of_strongest": "<1", "kinetic_energy_and_motion": "H 95%; stretches C–H symmetrically"}, {"frequency_cm-1": 3032, "symmetry": "B2", "area_percent_of_strongest": "<1", "kinetic_energy_and_motion": "H 94%; stretches C–H symmetrically"}, {"frequency_cm-1": 3033, "symmetry": "A2", "area_percent_of_strongest": "<1", "kinetic_energy_and_motion": "H 95%; stretches C–H symmetrically"}, {"frequency_cm-1": 3033, "symmetry": "B2", "area_percent_of_strongest": "<1", "kinetic_energy_and_motion": "H 93%; stretches C–H"}, {"frequency_cm-1": 3034, "symmetry": "A1", "area_percent_of_strongest": 6, "kinetic_energy_and_motion": "H 94%; stretches C–H"}, {"frequency_cm-1": 3040, "symmetry": "A2", "area_percent_of_strongest": "<1", "kinetic_energy_and_motion": "H 95%; stretches C–H symmetrically"}, {"frequency_cm-1": 3041, "symmetry": "B1", "area_percent_of_strongest": "<1", "kinetic_energy_and_motion": "H 95%; stretches C–H symmetrically"}, {"frequency_cm-1": 3044, "symmetry": "A1", "area_percent_of_strongest": 2, "kinetic_energy_and_motion": "H 93%; stretches C–H"}, {"frequency_cm-1": 3044, "symmetry": "B2", "area_percent_of_strongest": "<1", "kinetic_energy_and_motion": "H 93%; stretches C–H"}, {"frequency_cm-1": 3048, "symmetry": "B2", "area_percent_of_strongest": "<1", "kinetic_energy_and_motion": "H 91%; stretches C–H antisymmetrically"}, {"frequency_cm-1": 3048, "symmetry": "A1", "area_percent_of_strongest": "<1", "kinetic_energy_and_motion": "H 91%; stretches C–H antisymmetrically"}, {"frequency_cm-1": 3101, "symmetry": "A2", "area_percent_of_strongest": "<1", "kinetic_energy_and_motion": "H 91%; stretches C–H antisymmetrically"}, {"frequency_cm-1": 3102, "symmetry": "B1", "area_percent_of_strongest": "<1", "kinetic_energy_and_motion": "H 91%; stretches C–H antisymmetrically"}, {"frequency_cm-1": 3104, "symmetry": "A1", "area_percent_of_strongest": "<1", "kinetic_energy_and_motion": "H 91%; stretches C–H antisymmetrically"}, {"frequency_cm-1": 3104, "symmetry": "B2", "area_percent_of_strongest": "<1", "kinetic_energy_and_motion": "H 91%; stretches C–H antisymmetrically"}, {"frequency_cm-1": 3105, "symmetry": "B1", "area_percent_of_strongest": "<1", "kinetic_energy_and_motion": "H 90%; stretches C–H antisymmetrically"}, {"frequency_cm-1": 3105, "symmetry": "A2", "area_percent_of_strongest": "<1", "kinetic_energy_and_motion": "H 90%; stretches C–H antisymmetrically"}, {"frequency_cm-1": 3106, "symmetry": "A1", "area_percent_of_strongest": "<1", "kinetic_energy_and_motion": "H 90%; stretches C–H antisymmetrically"}, {"frequency_cm-1": 3107, "symmetry": "B2", "area_percent_of_strongest": "<1", "kinetic_energy_and_motion": "H 90%; stretches C–H antisymmetrically"}], "optical_modes_by_where_symmetry_allows_them": {"Raman": "30A2", "Raman and infrared": "38A1 + 29B1 + 38B2"}, "mean_electronic_permittivity": 3.68}, "ground_state": {"method": "r²SCAN+rVV10", "program": "dft", "energy_above_hull_meV_per_atom": 98, "magnetic_order": "none"}, "notes_on_the_results": {"notes": ["Its lines under 50 cm⁻¹ aren't counted among the strongest, in the shares or in the efficiencies. They lie close to the laser's own line, and their areas go nearly as the inverse square of an unsure frequency. As calculated, and in percent of the strongest line above 50 cm⁻¹, those areas are under 1 at 30, 7 at 34 and under 1 at 49 cm⁻¹.", "The line at 150 cm⁻¹ is 72% as strong as the strongest, so the calculation's error could make them change places.", "For the three strongest lines above 50 cm⁻¹, the sites with at least 15% of the kinetic energy are: Se (41%), Cl2 (22%) and Cl1 (20%) in the A1 line at 144 cm⁻¹; Se (43%), Cl2 (21%) and Cl1 (16%) in the A1 line at 150 cm⁻¹; Ge (32%), Se (29%) and Cl1 (24%) in the A1 line at 94 cm⁻¹. An element's sites are numbered in the structure's order.", "With a least direct gap of only 2.75 eV in r²SCAN+rVV10, the Raman strengths are rough, and in our test a gap of 1.2 eV gave ZnO the wrong strongest line. They grow fast as a gap narrows, so any error in the gap shows in them, and a laser of 2.33 eV that is near the real gap, or above it, gives other strengths, by resonance."]}, "run_times": {"this_property": ["r²SCAN+rVV10 finite-difference Γ-point phonons with their ground state (46 atoms, 32 k-points): 6.8 min on 16 vCPUs (AMD EPYC).", "r²SCAN DFPT permittivity and Born charges with their ground state (46 atoms, 32 k-points, further k-points of its own for the field's response): 7 s on one H100 GPU.", "r²SCAN DFPT Raman tensors and χ⁽²⁾ with their ground state (46 atoms, 48 k-points, 144-point k-mesh for the density and further k-points of its own for the field's response): 19 min on 16 vCPUs (Intel Xeon).", "Together these used 7.0 vCPU-hours and 7 s of an H100."]}}